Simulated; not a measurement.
{"formula": "Mg6Ir2Cu", "space_group": "P-3m1", "property": "optical response and colour of a metal", "method": {"name": "r²SCAN", "program": "dft", "known_error": "In our tests on 21 metals, its reflectance near 633 nm missed the measured one by 4 percentage points in the median, but by 19 to 28 in copper, TiN and AuAl₂, and in an earlier test by 38 in VN."}, "notes": ["The spectrum is that of independent particles, without local fields or spin–orbit coupling. The free electrons' damping isn't calculated, but taken as 0.1 eV. The transitions between bands are smeared by 0.1 eV, and their lifetimes, which would smooth peaks and dips, are left out.", "A reflectance is a flat surface's at normal incidence, and the colour is that of its mirror reflection in daylight. They and ε are means over polarisations. The film is free-standing and has that mean ε, and the sunlight is AM1.5G. The sphere is far smaller than the wavelength, and a value for a range is a mean over photon energy. The dip is the lowest clear local minimum from 390 to 750 nm, and its place is only rough.", "The lowest plasmon is taken as the first energy at which ε₁ rises through zero with an ε₂ under 2, or under 5 if that zero is sharp. The strongest peak of energy loss can lie far higher. Over 8 eV ε₁ often grazes zero, so the plasmon can be many eV wide, and another zero could have counted. Its energy hasn't been tested against measurement."], "values": {"unscreened_plasma_energy_of_free_electrons_eV": 4.77, "least_unscreened_plasma_energy_over_polarisations_eV": 4.31, "polarisation_of_plasmon_and_onset": "across c", "lowest_plasmon_eV": 13.88, "interband_onset_eV": null, "reflectance_percent": {"450 nm": 55, "550 nm": 53, "633 nm": 54, "650 nm": 55}, "permittivity_at_633_nm": {"ε1": -3.5, "ε2": 14}, "dip_in_reflectance": {"wavelength_nm": 500, "reflectance_percent": 51}, "interband_ε2": {"0.5 eV": 79, "0.75 eV": 64, "1 eV": 37, "1.25 eV": 20, "1.5 eV": 16, "2 eV": 14, "3 eV": 12, "5 eV": 4.6}, "plasmonic_quality_−ε1/ε2_at_633_nm": 0.25, "colour_CIELAB": {"L*": 78, "a*": 2, "b*": -1, "C*": 2}, "sunlight_absorbed_by_an_opaque_piece_percent": 36, "daylight_through_a_10_nm_film_percent": 29, "width_of_hyperbolic_range_eV": 0.0, "absorption_of_a_small_sphere_in_water_um2_per_um3": {"400 to 700 nm": 19, "700 to 1350 nm": 5.7}, "mean_interband_ε2_from_800_to_2500_nm": 41}, "structure": {"cell": {"a": 4.517, "c": 8.375}, "sites": [["Mg", "2c", 0, 0, 0.2989], ["Mg", "2d", "1/3", "2/3", 0.0924], ["Mg", "2d", "1/3", "2/3", 0.4337], ["Ir", "2d", "1/3", "2/3", 0.7604], ["Cu", "1a", 0, 0, 0]], "relaxed_in": "r²SCAN", "starting_structure": "a calculated one from the Alexandria database"}, "ground_state": {"method": "r²SCAN", "program": "dft", "energy_above_hull_meV_per_atom": 61, "magnetic_order": "none"}, "notes_on_the_results": {"notes": ["The free electrons' plasma energy is 4.77 eV (5.0 across c and 4.3 along c). The plasmon is given for light polarised across c, where the crystal conducts best. With the transitions between bands, the lowest plasmon lies at 13.88 eV, where that polarisation's ε₁ rises through zero and ε₂, with the free electrons' part, is 0.76.", "For light polarised across c, the ε₂ of the transitions between bands is already over 1 at 0.3 eV, the lowest energy that is looked at, so no onset is given. A clear window, in which it stays under 1 just above the plasmon, is looked for only where the plasmon lies under 5 eV.", "The absorption of a small sphere of it in water has no strong, clear peak between 0.5 and 5 eV, but rises to 108 μm² per μm³ by 5 eV. The sphere's plasmon needs ε₁ near −3.5 and a small ε₂.", "From 2.52 eV to 2.63 eV, ε₁ is negative for one polarisation and positive for another. But to count as hyperbolic it has to be larger in size than ε₂ in both, and no such range is 0.05 eV wide. Within that stretch it comes nearest at 2.56 eV, where ε is −3.5 + 15i across c and 0.60 + 12i along c."]}, "run_times": {"this_property": ["r²SCAN single point with independent-particle optics (9 atoms, 450 k-points, 114 bands, k·p interpolation between the k-points): 32 s on 4 vCPUs (AMD EPYC)."]}}